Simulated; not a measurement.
{"material": "amorphous SiO₂/largely crystalline HfO₂ with an oxide layer of 75% Ti and 25% Sn", "family": "dipole layers between amorphous silica and largely crystalline hafnia", "design": {"dopant": "Sn", "codopant": "Ti", "share": 75}, "added_cations_1e14_per_cm2": {"Sn": 1.81, "Ti": 5.44}, "method": "Learned potentials made this structure. NEP89 quenched the two films, and PET-MAD relaxed them, and then, with every mass set to 25 u, melted the middle of the stack at 5000 K, held it at 3200 K for 4.5 ps, cooled it to 1400 K in 9 ps and then to 100 K, and relaxed it. r²SCAN at 500 eV (PAW, Γ point, dipole correction) then relaxed it for up to 12 steps, towards 0.12 eV/Å. Atoms tagged 0 stayed where the potentials put them, and those tagged 2 moved as one body. The undoped stacks' and crystalline oxides' values were calculated beforehand in the DFT code, with the same PAW files. A threshold shift is the vacuum step of a blank, which is the same stack with a layer of HfO₂, less this stack's.", "check_against_measurements": "This method missed its check: for six elements, differences between mean shifts were 0.32 V off, where 0.25 was allowed and predicting no change gives 0.44. That supports a large change's direction, and not its size. The other quantities are unchecked. No measured shift was compared for Sn. Measured with Ti alone, in other stacks: about +0.25 V for 1 nm of its oxide (Maeng et al., Applied Physics Letters 96, 082905, 2010).", "limits": "There is no silicon channel, gate metal or fixed charge, and the layer was put at the interface by hand. The potentials have no explicit long-range electrostatics. PET-MAD's energies favour large dipoles more than r²SCAN's do, so it probably exaggerates differences between layers. The slab's free faces can set its gap. The melt's height is fixed by an assumed volume for each oxide, which the added thickness mostly repeats.", "note": "This is one small glass. Its step scatters from glass to glass by 0.6 to 1.2 V, depending on the layer, so only the mean of many is a prediction. A state's shares are as the DFT code divides it among the atoms, and another division would give other shares.", "zero_of_the_shifts": "The blank only adds HfO₂ to HfO₂, which should shift nothing, yet its vacuum step lies 0.26 ± 0.05 V from that of the stack with no layer, for an unknown cause. So the zero of these shifts is unsure by about that much, and those from the blank were mostly more negative than the measured ones. This layer's mean shift is negative from the blank and positive from the stack with no layer, so the calculation doesn't show which way it moves a threshold.", "threshold_shift_of_all_cells_V": {"mean": -0.15, "standard_error": 0.065, "cells": 123, "mean_from_the_stack_with_no_layer": 0.126}, "r2SCAN": {"vacuum_step_hafnia_less_silica_eV": -2.641, "slab_gap_eV": 0.229, "highest_filled_state_shares": {"O": 0.95, "Si": 0.05, "Hf": 0.0, "Ti": 0.0, "Sn": 0.0}, "lowest_empty_state_shares": {"O": 0.52, "Si": 0.02, "Hf": 0.01, "Ti": 0.06, "Sn": 0.38}, "threshold_shift_V": 1.302, "largest_force_left_eV_per_angstrom": 0.327, "dopants": {"Sn": {"effective_coordination_number": 4.42, "oxygen_bond_angstrom": 1.999, "share_of_its_oxygens_on_Si": 0.11, "share_of_its_oxygens_on_Hf": 0.56}, "Ti": {"effective_coordination_number": 4.27, "oxygen_bond_angstrom": 1.856, "share_of_its_oxygens_on_Si": 0.26, "share_of_its_oxygens_on_Hf": 0.48}}, "Si_O_Si_bridges": 45, "oxygens_on_one_Si": 7, "O_O_bonds": 0}, "structure_from_the_learned_potentials": {"cell_angstrom": [10.5, 10.5, 30.0], "elements": "O Si O O O O Si O O O Si O O O Si O O Si O Si O Si O O O Si O Si Si O Si Si O O O O Si O O O O O Si O O O O O Si Si Si Si O O O O O O O O Si O O Si Si Si O O Si O Si O Hf O O O Hf Hf Hf O O O Hf Hf O O O Hf Hf O O Hf O O O O Hf O O Hf Hf Hf O O O O O O Hf O Hf O O O O O Hf O Hf Hf O Hf O Hf O O O O O O Hf O Hf O O O O O Hf Hf O O O O O Ti O Ti O O O O O O Ti Sn Ti O O Ti O O O Ti O O O Sn", "tags": "101011110110010110111010100010111101110000100001001010100100000101101100222222211122122112121111122112221122211121212121212121212211221212111211111111111111111111111111", "positions_angstrom": [[9.282, 2.796, 13.332], [9.276, 6.598, 9.214], [1.534, 9.5, 11.088], [2.996, 5.014, 5.497], [7.633, 1.939, 11.486], [8.383, 7.155, 12.911], [10.29, 3.982, 13.728], [9.074, 10.269, 10.733], [1.563, 6.036, 7.228], [8.733, 6.128, 10.617], [0.163, 10.442, 11.583], [9.256, 2.443, 7.781], [2.486, 1.594, 9.221], [7.012, 9.371, 13.029], [8.118, 1.306, 7.67], [6.445, 10.133, 10.679], [4.136, 5.893, 12.688], [5.619, 5.34, 8.768], [4.26, 9.586, 11.929], [3.104, 9.126, 10.795], [1.413, 9.802, 17.422], [3.418, 9.474, 7.751], [6.768, 2.532, 13.865], [8.483, 7.932, 8.696], [4.173, 9.238, 17.191], [4.455, 5.193, 6.2], [5.246, 6.572, 5.837], [1.819, 4.564, 6.564], [5.878, 9.188, 11.846], [4.248, 5.209, 7.858], [7.008, 2.114, 15.423], [1.292, 2.375, 9.999], [2.87, 4.901, 15.342], [1.253, 3.28, 13.87], [0.328, 7.123, 9.16], [8.012, 0.841, 15.625], [8.523, 8.724, 13.383], [1.937, 3.016, 11.361], [0.644, 3.569, 9.068], [4.739, 2.2, 7.914], [10.146, 8.079, 6.786], [4.772, 8.794, 7.175], [8.685, 5.791, 12.172], [6.522, 4.073, 8.249], [7.016, 1.912, 6.636], [3.622, 9.763, 9.354], [6.17, 6.789, 8.296], [5.511, 1.71, 15.912], [5.922, 2.996, 7.158], [5.887, 7.631, 6.922], [7.722, 0.616, 10.52], [8.675, 8.676, 7.27], [5.854, 7.598, 11.503], [8.685, 10.321, 7.319], [0.26, 1.262, 10.454], [0.257, 4.085, 6.461], [2.465, 3.141, 7.086], [10.123, 5.189, 12.681], [2.119, 8.528, 7.604], [7.323, 1.287, 9.085], [10.026, 3.853, 7.915], [3.101, 0.407, 7.018], [5.366, 3.873, 5.898], [4.584, 6.587, 11.318], [0.922, 7.451, 7.667], [7.798, 2.951, 12.694], [7.619, 4.551, 12.368], [9.201, 5.213, 8.315], [1.946, 2.21, 12.775], [5.169, 5.416, 10.305], [3.167, 1.871, 7.766], [7.318, 8.254, 6.432], [9.711, 2.431, 22.974], [8.356, 9.434, 24.434], [3.106, 5.93, 24.444], [8.356, 5.93, 24.435], [9.724, 5.929, 22.967], [7.055, 4.178, 24.073], [9.724, 9.432, 22.965], [9.489, 5.753, 20.779], [1.771, 6.058, 20.681], [9.272, 0.808, 18.73], [1.809, 7.68, 24.074], [7.061, 7.681, 24.065], [4.199, 4.119, 18.897], [8.298, 0.694, 22.484], [5.906, 2.433, 24.502], [0.433, 5.861, 19.03], [8.237, 7.589, 20.29], [3.048, 4.173, 22.493], [1.834, 9.239, 20.243], [1.801, 0.682, 24.081], [9.314, 4.218, 18.634], [1.211, 1.055, 19.609], [6.964, 5.936, 20.664], [4.808, 7.736, 19.227], [5.462, 9.559, 18.643], [0.654, 2.431, 24.503], [5.577, 4.178, 22.689], [5.44, 2.49, 19.195], [2.939, 4.339, 20.447], [4.472, 5.931, 22.971], [0.328, 4.178, 22.691], [5.916, 5.936, 24.494], [1.176, 3.869, 19.736], [9.379, 2.452, 20.768], [3.06, 7.683, 22.489], [5.576, 0.685, 22.689], [4.46, 2.432, 22.98], [3.97, 2.431, 20.834], [2.96, 0.502, 20.403], [8.618, 8.551, 14.977], [5.917, 9.429, 24.495], [2.225, 7.003, 18.458], [5.587, 7.682, 22.677], [4.262, 9.492, 20.878], [7.054, 0.684, 24.072], [6.773, 2.374, 20.694], [4.471, 9.432, 22.973], [8.279, 7.614, 16.679], [3.097, 2.434, 24.462], [3.054, 7.627, 20.279], [8.298, 4.172, 22.485], [8.047, 4.226, 20.356], [0.664, 5.934, 24.498], [7.686, 5.825, 15.917], [3.105, 9.434, 24.445], [4.307, 5.87, 20.809], [0.328, 0.685, 22.69], [3.047, 0.694, 22.494], [5.603, 5.875, 18.95], [1.534, 4.873, 17.41], [1.803, 4.178, 24.08], [8.348, 2.433, 24.453], [6.788, 0.904, 18.535], [0.338, 7.681, 22.68], [7.052, 9.341, 20.117], [8.311, 7.683, 22.48], [8.01, 0.656, 20.392], [0.231, 9.658, 18.991], [9.461, 9.658, 20.855], [0.664, 9.428, 24.496], [6.702, 4.095, 18.794], [2.459, 7.529, 15.715], [10.095, 7.719, 19.405], [2.675, 9.232, 16.287], [6.837, 9.226, 17.133], [8.838, 4.704, 16.63], [3.353, 7.485, 10.699], [9.765, 6.317, 17.264], [3.456, 2.144, 13.386], [7.721, 3.246, 16.313], [3.146, 10.362, 14.917], [10.177, 4.481, 15.264], [3.859, 1.457, 15.061], [10.488, 2.495, 18.954], [8.076, 0.074, 17.239], [0.284, 2.587, 16.998], [4.27, 0.776, 18.9], [1.473, 3.618, 16.073], [1.042, 0.883, 12.754], [9.333, 9.243, 17.456], [4.698, 6.082, 17.106], [2.923, 6.166, 16.791], [9.856, 9.475, 12.802], [2.791, 2.327, 16.17], [7.354, 7.03, 18.497], [4.685, 4.862, 14.326]]}, "structure_after_r2SCAN": {"cell_angstrom": [10.5, 10.5, 30.0], "elements": "O Si O O O O Si O O O Si O O O Si O O Si O Si O Si O O O Si O Si Si O Si Si O O O O Si O O O O O Si O O O O O Si Si Si Si O O O O O O O O Si O O Si Si Si O O Si O Si O Hf O O O Hf Hf Hf O O O Hf Hf O O O Hf Hf O O Hf O O O O Hf O O Hf Hf Hf O O O O O O Hf O Hf O O O O O Hf O Hf Hf O Hf O Hf O O O O O O Hf O Hf O O O O O Hf Hf O O O O O Ti O Ti O O O O O O Ti Sn Ti O O Ti O O O Ti O O O Sn", "tags": "101011110110010110111010100010111101110000100001001010100100000101101100222222211122122112121111122112221122211121212121212121212211221212111211111111111111111111111111", "positions_angstrom": [[8.822, 2.849, 13.332], [9.276, 6.598, 9.214], [1.533, 9.528, 11.165], [2.996, 5.014, 5.497], [7.039, 2.113, 11.525], [8.255, 7.144, 13.003], [9.93, 3.972, 13.631], [8.873, 10.695, 11.131], [1.563, 6.036, 7.228], [8.593, 6.23, 10.587], [0.054, 10.448, 11.578], [9.256, 2.443, 7.781], [2.486, 1.594, 9.221], [6.967, 9.418, 12.978], [8.118, 1.306, 7.67], [6.332, 10.196, 10.628], [4.443, 6.028, 12.902], [5.619, 5.34, 8.768], [4.229, 9.599, 11.958], [3.076, 9.145, 10.814], [0.88, 9.84, 17.073], [3.418, 9.474, 7.751], [6.285, 2.995, 13.944], [8.483, 7.932, 8.696], [3.595, 9.261, 17.223], [4.455, 5.193, 6.2], [5.246, 6.572, 5.837], [1.819, 4.564, 6.564], [5.837, 9.244, 11.799], [4.248, 5.209, 7.858], [6.605, 2.336, 15.423], [1.234, 2.306, 9.938], [2.953, 4.771, 15.262], [0.899, 3.282, 13.843], [0.328, 7.123, 9.16], [7.472, 0.963, 15.439], [8.466, 8.748, 13.307], [1.727, 2.982, 11.354], [0.644, 3.569, 9.068], [4.739, 2.2, 7.914], [10.146, 8.079, 6.786], [4.772, 8.794, 7.175], [8.492, 5.86, 12.114], [6.522, 4.073, 8.249], [7.016, 1.912, 6.636], [3.622, 9.763, 9.354], [6.17, 6.789, 8.296], [5.125, 2.087, 16.044], [5.922, 2.996, 7.158], [5.887, 7.631, 6.922], [7.502, 0.805, 10.605], [8.675, 8.676, 7.27], [5.905, 7.662, 11.424], [8.685, 10.321, 7.319], [0.291, 1.089, 10.298], [0.257, 4.085, 6.461], [2.465, 3.141, 7.086], [9.898, 5.12, 12.527], [2.119, 8.528, 7.604], [7.323, 1.287, 9.085], [10.026, 3.853, 7.915], [3.101, 0.407, 7.018], [5.366, 3.873, 5.898], [4.671, 6.629, 11.342], [0.922, 7.451, 7.667], [7.35, 3.144, 12.682], [7.323, 4.727, 12.315], [9.201, 5.213, 8.315], [1.673, 2.223, 12.764], [5.147, 5.432, 10.331], [3.167, 1.871, 7.766], [7.318, 8.254, 6.432], [9.41, 2.535, 22.776], [8.056, 9.539, 24.237], [2.805, 6.034, 24.247], [8.055, 6.034, 24.238], [9.423, 6.034, 22.77], [6.754, 4.282, 23.876], [9.423, 9.536, 22.768], [9.181, 5.852, 20.565], [1.464, 6.154, 20.464], [8.916, 0.952, 18.515], [1.508, 7.784, 23.877], [6.76, 7.785, 23.868], [3.895, 4.342, 18.641], [7.997, 0.799, 22.286], [5.606, 2.537, 24.305], [0.093, 5.951, 18.845], [7.991, 7.749, 20.11], [2.747, 4.277, 22.296], [1.542, 9.343, 19.956], [1.501, 0.787, 23.884], [9.029, 4.334, 18.447], [0.886, 1.137, 19.371], [6.657, 6.028, 20.524], [4.466, 7.762, 18.99], [5.068, 9.645, 18.517], [0.353, 2.535, 24.306], [5.276, 4.282, 22.492], [5.107, 2.615, 18.942], [2.643, 4.448, 20.245], [4.171, 6.035, 22.774], [0.027, 4.282, 22.494], [5.615, 6.04, 24.296], [0.913, 3.965, 19.451], [9.08, 2.563, 20.57], [2.759, 7.787, 22.292], [5.275, 0.789, 22.492], [4.159, 2.536, 22.783], [3.664, 2.567, 20.587], [2.632, 0.619, 20.207], [8.479, 8.73, 14.931], [5.616, 9.533, 24.298], [1.943, 7.067, 18.253], [5.286, 7.786, 22.48], [3.949, 9.591, 20.635], [6.754, 0.788, 23.875], [6.452, 2.463, 20.451], [4.17, 9.536, 22.776], [7.835, 7.722, 16.481], [2.797, 2.538, 24.265], [2.746, 7.735, 20.108], [7.998, 4.276, 22.288], [7.762, 4.296, 20.184], [0.364, 6.038, 24.301], [7.21, 5.881, 15.682], [2.804, 9.538, 24.248], [4.008, 5.973, 20.647], [0.027, 0.789, 22.493], [2.746, 0.798, 22.297], [5.392, 5.985, 18.942], [1.168, 5.048, 17.074], [1.502, 4.282, 23.883], [8.047, 2.537, 24.256], [6.428, 0.964, 18.354], [0.038, 7.786, 22.483], [6.697, 9.44, 19.952], [8.01, 7.787, 22.283], [7.668, 0.747, 20.202], [-0.12, 9.769, 18.773], [9.119, 9.733, 20.632], [0.363, 9.532, 24.299], [6.413, 4.21, 18.631], [2.135, 7.474, 15.509], [9.864, 7.806, 19.243], [2.258, 9.262, 16.096], [6.353, 9.314, 16.906], [8.519, 4.83, 16.463], [3.355, 7.469, 10.852], [9.32, 6.446, 17.075], [3.15, 2.17, 13.426], [7.467, 3.326, 16.334], [3.002, 10.385, 14.862], [9.823, 4.593, 15.122], [3.547, 1.556, 15.081], [10.166, 2.59, 18.763], [7.622, 0.16, 17.061], [-0.063, 2.691, 16.8], [3.93, 0.9, 18.702], [1.16, 3.617, 15.895], [0.735, 0.93, 12.784], [8.776, 9.27, 17.496], [4.594, 6.277, 16.567], [2.597, 6.263, 16.683], [9.87, 9.247, 12.674], [2.373, 2.276, 16.18], [7.041, 7.152, 18.374], [4.718, 5.493, 14.742]]}, "run_times": ["melt and quench of 2 cells with the learned potential PET-MAD, 64 runs (168 atoms): 2,200 to 5,316 s each on 4 vCPUs (AMD EPYC, Intel Xeon).", "r²SCAN relaxation, 128 runs (168 atoms): 105 to 1,274 s each on 16 vCPUs (AMD EPYC, Intel Xeon).", "HSE06 single point, 4 runs (168 atoms): 670 to 1,073 s each on 16 vCPUs (AMD EPYC, Intel Xeon)."]}